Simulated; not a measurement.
{"formula": "KMgPO4·6H2O", "space_group": "Pmn2_1", "property": "dielectric response", "method": {"name": "r²SCAN perturbation theory for the field, and r²SCAN+rVV10 finite displacements for the vibrations, at 0 K", "program": "dft", "known_error": "In our tests against measurements, in r²SCAN, electronic permittivities of main-group and closed-shell compounds were typically 4% too high (65 crystals), but no tested crystal was molecular or hydrogen-bonded."}, "notes": ["The indices and the reflectance, at normal incidence, hold well below the gap and above the vibrations, and the polarisability is by Clausius and Mossotti's relation. A single permittivity is a mean over directions, and the single index and the reflectance follow from the mean electronic permittivity. The principal indices are listed lowest first, and the birefringence is their spread.", "Tensors have x along a and y in the plane of a and b, and a Born tensor is that of the atom at its site's listed position, with a row for each direction of the field. An element's sites are numbered in the structure's order.", "The listed frequencies are harmonic, at Γ and transverse, with each degenerate set given once, and a negative one is imaginary. Stability away from Γ wasn't calculated.", "The remaining notes are on the crystal's structure and ground state.", "The gap in r²SCAN+rVV10 is typically 20 to 30% too narrow, by our tests."], "caution": "Some of these results are doubtful; see the notes after them.", "structure": {"cell": {"a": 6.814, "b": 6.1, "c": 11.001}, "sites": [["K", "2a", 0, 0.1338, 0.0066], ["Mg", "2a", 0, 0.1191, 0.3537], ["H", "2a", 0, 0.6682, 0.3883], ["H", "2a", 0, 0.7698, 0.5212], ["H", "4b", 0.1181, 0.5018, 0.2352], ["H", "4b", 0.204, 0.2864, 0.5458], ["H", "4b", 0.1757, 0.6782, 0.9251], ["H", "4b", 0.1783, 0.8824, 0.7085], ["H", "4b", 0.2497, 0.1297, 0.7192], ["P", "2a", 0, 0.5002, 0.7277], ["O", "2a", 0, 0.4365, 0.275], ["O", "2a", 0, 0.5179, 0.8669], ["O", "2a", 0, 0.7316, 0.6693], ["O", "2a", 0, 0.8065, 0.4331], ["O", "4b", 0.186, 0.3791, 0.6841], ["O", "4b", 0.206, 0.0241, 0.2286], ["O", "4b", 0.2288, 0.2206, 0.4646]], "relaxed_in": "r²SCAN+rVV10", "starting_structure": "a measured one from the Crystallography Open Database"}, "values": {"static_permittivity": null, "electronic_permittivity": 2.23, "ionic_permittivity": null, "refractive_index": 1.49, "principal_refractive_indices": [1.49, 1.494, 1.496], "birefringence": 0.006, "reflectance_below_the_gap": 0.039, "electronic_polarisability_Å3_per_formula_unit": 15.9, "static_permittivity_tensor": null, "electronic_permittivity_tensor": [[2.23, 0, 0], [0, 2.24, 0], [0, 0, 2.22]], "born_charges_e": [{"site": "K", "mean": 1.19, "tensor": [[1.16, 0, 0], [0, 1.18, -0.04], [0, -0.07, 1.22]]}, {"site": "Mg", "mean": 2.02, "tensor": [[2.06, 0, 0], [0, 2.07, 0.03], [0, -0.03, 1.91]]}, {"site": "H1", "mean": 0.54, "tensor": [[0.38, 0, 0], [0, 0.65, 0.35], [0, 0.36, 0.6]]}, {"site": "H2", "mean": 0.7, "tensor": [[0.3, 0, 0], [0, 0.31, -0.3], [0, -0.21, 1.48]]}, {"site": "H3", "mean": 0.71, "tensor": [[1.31, 0.45, -0.43], [0.31, 0.43, -0.07], [-0.35, -0.1, 0.39]]}, {"site": "H4", "mean": 0.7, "tensor": [[0.33, -0.15, -0.27], [-0.11, 0.42, 0.37], [-0.18, 0.37, 1.36]]}, {"site": "H5", "mean": 0.67, "tensor": [[0.85, 0.41, 0.38], [0.36, 0.56, 0.3], [0.47, 0.42, 0.61]]}, {"site": "H6", "mean": 0.71, "tensor": [[0.9, 0.59, 0.19], [0.71, 0.87, 0.19], [0.16, 0.14, 0.35]]}, {"site": "H7", "mean": 0.7, "tensor": [[0.36, -0.37, 0.06], [-0.32, 1.4, -0.18], [0.04, -0.14, 0.36]]}, {"site": "P", "mean": 3.24, "tensor": [[3.35, 0, 0], [0, 3.28, 0.14], [0, -0.01, 3.1]]}, {"site": "O1", "mean": -1.34, "tensor": [[-1.85, 0, 0], [0, -1.19, -0.04], [0, -0.02, -0.99]]}, {"site": "O2", "mean": -1.67, "tensor": [[-1.43, 0, 0], [0, -1.29, -0.3], [0, -0.33, -2.29]]}, {"site": "O3", "mean": -1.78, "tensor": [[-1.44, 0, 0], [0, -2.35, 0.36], [0, 0.36, -1.56]]}, {"site": "O4", "mean": -1.16, "tensor": [[-0.83, 0, 0], [0, -1.08, 0.05], [0, -0.01, -1.56]]}, {"site": "O5", "mean": -1.8, "tensor": [[-2.15, 0.44, 0.21], [0.53, -1.77, -0.32], [0.17, -0.35, -1.49]]}, {"site": "O6", "mean": -1.3, "tensor": [[-1.23, -0.07, 0.18], [-0.19, -1.7, -0.02], [0.14, -0.03, -0.98]]}, {"site": "O7", "mean": -1.26, "tensor": [[-1.21, -0.13, 0.28], [-0.12, -1.0, -0.04], [0.28, 0.03, -1.56]]}], "infrared_active_frequencies_cm-1": [22, 47, 54, 79, 88, 95, 100, 106, 114, 115, 129, 134, 146, 149, 155, 164, 168, 173, 194, 209, 225, 229, 233, 238, 244, 246, 251, 258, 278, 287, 288, 310, 320, 325, 336, 339, 354, 382, 393, 394, 397, 446, 451, 456, 476, 477, 489, 556, 562, 567, 571, 572, 592, 738, 747, 756, 769, 771, 797, 815, 824, 824, 832, 853, 877, 890, 916, 925, 925, 938, 944, 950, 952, 959, 972, 974, 982, 989, 989, 997, 1015, 1020, 1024, 1045, 1098, 1670, 1674, 1679, 1696, 1700, 1701, 1702, 1710, 1733, 1744, 2973, 2995, 3027, 3038, 3042, 3061, 3062, 3101, 3129, 3137, 3155, 3165, 3176, 3200, 3205, 3297, 3307, 3510, 3514], "permittivity_that_each_adds": null, "other_optical_frequencies_cm-1": [-36, 53, 81, 117, 137, 173, 187, 218, 253, 271, 319, 376, 433, 491, 567, 596, 730, 769, 819, 844, 848, 913, 925, 958, 1001, 1031, 1678, 1692, 2972, 2999, 3073, 3110, 3212], "highest_polar_longitudinal_frequency_cm-1": 3527}, "ground_state": {"method": "r²SCAN+rVV10", "program": "dft", "energy_above_hull_meV_per_atom": 0, "magnetic_order": "none"}, "notes_on_the_results": {"notes": ["Light that passes straight through the layers has indices of 1.490 and 1.494, which differ by 0.004.", "The static permittivity is too unsure to count as a result. A polar vibration, at 22 cm⁻¹, is too near zero to tell whether the crystal would distort, since for such a vibration a real frequency under 33 cm⁻¹ can't be told from an imaginary one. As calculated, the static permittivity would be 21.4 along a, 5.92 along b and 6.20 along c, with a mean of 11.2.", "The lowest optical vibration's kinetic energy is 69% O and 17% K, and the highest one's 94% H.", "By site, the lowest vibration's kinetic energy is 36% O4, 17% K and 13% O6.", "A proton lies in a short hydrogen bond, which harmonic vibrations describe poorly."]}, "run_times": {"this_property": ["r²SCAN+rVV10 finite-difference Γ-point phonons with their ground state (50 atoms, 24 k-points): 13 min on 16 vCPUs (Intel Xeon).", "r²SCAN DFPT permittivity and Born charges with their ground state (50 atoms, 24 k-points, further k-points of its own for the field's response): 27 s on 16 vCPUs (AMD EPYC).", "Together these used 3.5 vCPU-hours."]}}